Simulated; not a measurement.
{"conductor": "RhAl (CsCl type)", "grain_boundary": "asymmetric 50.1° boundary (2 -3 0)/(-2 8 -7) (Σ39)", "series": ["Asymmetric high-angle grain boundaries in RhAl (CsCl type)", "The asymmetric 50.1° boundary (2 -3 0)/(-2 8 -7) (Σ39) in cubic conductors"], "method_of_the_energies": "Plane-wave PAW DFT in our DFT code, at 0 K, without vibrations or spin–orbit coupling. The periodic cell has 236 atoms, and two boundaries about 17 Å apart, which an inversion makes alike. r²SCAN relaxed its atoms (to 0.015 eV/Å, on a coarser mesh, and without the program's test for saddles) and its third vector. The energies are single points on a mesh of 22 k-points in the whole zone, in a single layer along the normal, with a Gaussian smearing of 0.15 eV extrapolated to none, and with the search for lower electronic states on. Those in PBEsol and RPBE are on r²SCAN's structures, scaled evenly to each method's own bulk volume. The plane waves fade out smoothly around 450 eV in r²SCAN, 450 eV in PBEsol and 450 eV in RPBE. The boundary's energy is the excess over the perfect crystal, on the same k-points in the plane, so that much of their error cancels.", "method_of_the_resistance": "Landauer transmission at zero bias between two semi-infinite perfect crystals, from plane-wave PAW DFT in our DFT code, in r²SCAN, PBEsol and LAK (the meta-GGA of Lebeda, Aschebrock and Kümmel), all on one structure. The junction's potential comes from a slab of 337 atoms, with about 15 Å or more of each crystal, k-points that span 38 Å or more, a Gaussian smearing of 0.1 eV and no search for lower electronic states. Each crystal's potential comes from a bulk run of its own. The plane waves fade out smoothly around 450 eV in r²SCAN, 360 eV in PBEsol and 570 eV in LAK. The conductance per area, G, is averaged over the electrons' energies at 300 K, with the atoms at rest, and is summed over 62 inequivalent k-points in r²SCAN, on a fixed mesh of 12×10. With G₁ and G₂ the perfect crystals' ballistic conductances, the specific resistance is 1/G − (1/G₁ + 1/G₂)/2, a formula that takes the arriving electrons' directions to be randomised. 1 fΩ m² is 10⁻¹⁵ Ω m². The junction is one boundary of the periodic cell, cut midway to the next on each side, and not relaxed again. The program's second, refined self-consistent run was left out.", "structure_found_by": "Learned potentials only proposed the structures. 4 independent searches, and one more from their best, made 18,844 trials on the learned NEP89 and PET-MAD-XS, many with annealing, that varied the grains' slide and the boundary's number of atoms, and exchanged unlike atoms, at the crystal's own composition. The learned PET-MAD ranked the best, and another learned potential annealed the lowest again. r²SCAN relaxed 15 candidates, and this is the lowest that ended soundly, as the relaxation's mesh ranked them. No larger repeat was tried, and the search kept the boundary to a layer about 10 Å thick.", "tests": "These tests began from our usual meshes, which have a single layer of k-points along the normal. We tested one randomly drawn high-angle boundary in each of nine conductors, in r²SCAN. Grains about 1.7 times as thick changed the energy by at most 3%. Outside MoSi2, they changed the resistance by 4% in Cu and by under 2% in the rest. In six, 18 Å of each crystal in place of 11, and a finer sum over k-points, each changed the resistance by under 1%. MoSi2's changed by 7% with a longer slab and by 2% with a finer sum. Searches twice as long, from other seeds, changed the energy by at most 1.9% for eight boundaries in elemental metals and eight in compounds, but two of their resistances by 5 and 9%. For one boundary each in CoAl, RhAl, IrAl, NiSi and NiSi2, 22 Å of each crystal in place of 15 changed the resistance by at most 0.4%, though a crystal's potential had strayed by up to 0.5 eV. On 15 ordered grain boundaries in 11 conductors, 25 Å of each crystal in the slab changed the resistance by at most 0.5%. As a second code, SIESTA with TBtrans repeated 21 of our smaller general boundaries and faults in PBEsol, on the same structures and by the same formula. Of those, 9 had guests, and all were drawn at random. Our DFT code's whole resistance differed from SIESTA's by a median 0.9%, and by at most 19%.", "lab_check": "We found no usable measurement of the resistance of a boundary or fault in such a compound. On elemental metals' clean boundaries this method missed its lab check, as in earlier studies, since real polycrystals resisted up to several times as much. These energies haven't been compared with measurements.", "geometry": {"chosen": "At random, from the boundaries with unlike planes on the two sides that fit a small periodic cell, are turned by over 15° and lie over 10° from a symmetric one, leaving out those near Σ3 to Σ11. It stands for a general boundary, but isn't a draw from a real film's.", "lower grain": {"plane": "(2 -3 0)", "along_x": "[0 0 -1]"}, "upper grain": {"plane": "(-2 8 -7)", "along_x": "[-1 -2 -2]"}, "disorientation_deg": 50.1, "that_smallest_equivalent_rotation's_axis_from_the_boundary's_normal_deg": 90, "sigma": 39, "largest_strain_of_either_grain_in_the_plane_percent": 0.0, "r²SCAN_lattice_constants_A": [2.979, 2.979, 2.979]}, "energy_J_m2": {"r²SCAN": 1.74, "PBEsol": 1.7, "RPBE": 1.47}, "resistance": {"r²SCAN": {"specific_resistance_fOhm_m2": 4.3, "conductance_per_fOhm_m2": 0.1498, "perfect_crystal's_ballistic_conductance_per_fOhm_m2": {"lower grain": 0.425, "upper grain": 0.417}, "percent_of_channels_reflected": {"lower grain": 64.7, "upper grain": 64.1}, "percent_that_must_reflect_for_want_of_a_channel_at_the_same_wavevector_of_this_cell": {"lower grain": 8.0, "upper grain": 7.0}, "change_in_the_resistance_on_every_other_k_point_percent": 0.0}, "PBEsol": {"specific_resistance_fOhm_m2": 4.16, "conductance_per_fOhm_m2": 0.1544, "perfect_crystal's_ballistic_conductance_per_fOhm_m2": {"lower grain": 0.436, "upper grain": 0.426}, "percent_of_channels_reflected": {"lower grain": 64.6, "upper grain": 63.8}, "percent_that_must_reflect_for_want_of_a_channel_at_the_same_wavevector_of_this_cell": {"lower grain": 8.0, "upper grain": 6.0}, "change_in_the_resistance_on_every_other_k_point_percent": 0.4}, "LAK": {"specific_resistance_fOhm_m2": 4.56, "conductance_per_fOhm_m2": 0.1424, "perfect_crystal's_ballistic_conductance_per_fOhm_m2": {"lower grain": 0.411, "upper grain": 0.403}, "percent_of_channels_reflected": {"lower grain": 65.4, "upper grain": 64.7}, "percent_that_must_reflect_for_want_of_a_channel_at_the_same_wavevector_of_this_cell": {"lower grain": 9.0, "upper grain": 8.0}, "change_in_the_resistance_on_every_other_k_point_percent": -1.3}}, "its_range_across_methods_as_percent_of_their_mean": 9.4, "resistivity_that_one_such_boundary_across_a_line_every_10_nm_would_add_uOhm_cm": {"r²SCAN": 43.0, "PBEsol": 41.6, "LAK": 45.6}, "resistance_over_that_of_a_wall_that_scatters_every_electron_at_random": {"r²SCAN": 1.8, "PBEsol": 1.8, "LAK": 1.9}, "copper_by_the_same_methods": {"of": "the same boundary", "specific_resistance_fOhm_m2": {"r²SCAN": 0.241, "PBEsol": 0.239, "LAK": 0.248}, "this_one's_over_that": {"r²SCAN": 18, "PBEsol": 17, "LAK": 18}}, "another_form_of_this_boundary": {"about": "In r²SCAN, the highest form on which one of the searches ended, as the relaxation's mesh ranked them.", "energy_J_m2": 1.74, "specific_resistance_fOhm_m2": 4.24}, "the_boundary": {"about": "In r²SCAN, against the perfect crystal with as many atoms. An atom is disturbed if its dozen or so nearest neighbours lie, as a root mean square, over 0.26 Å from their places on either side, where one of the wrong element counts as missing.", "repeat's_area_A2": 96.0, "excess_volume_A3_per_A2": 0.47, "disturbed_atoms_per_nm2": 36.5, "thickness_of_their_layer_A": 5.2, "change_in_pairs_within_2.78_A_per_nm2": {"Al–Al": 7.3, "Al–Rh": -28.1, "Rh–Rh": 3.1}, "shortest_distances_A": {"Al–Al": {"here": 2.61, "in_the_bulk": 2.98}, "Al–Rh": {"here": 2.35, "in_the_bulk": 2.58}, "Rh–Rh": {"here": 2.59, "in_the_bulk": 2.98}}, "roomiest_hole's_distance_to_its_atoms_A": {"here": 2.22, "in_the_bulk": 1.67}}, "structure": {"repeat_in_the_plane_A": [[8.9356, 0.0, 0.0], [-2.9785, 10.7393, 0.0]], "lower_crystal": {"fills_the_heights_below_A": -0.206, "vectors_A": [[-2.9785, 0.0, 0.0], [0.0, -10.7393, 0.0], [0.0, -4.1305, 0.8261]], "atoms_A": [["Rh", 5.957, 3.304, 0.413], ["Al", 4.468, 5.37, 0.0]]}, "atoms_between_A": [["Al", 1.492, 5.369, -0.002], ["Al", -1.489, 5.37, 0.0], ["Al", 4.465, 5.37, 0.002], ["Rh", 2.982, 3.303, 0.416], ["Rh", 0.002, 3.301, 0.42], ["Rh", 5.958, 3.303, 0.421], ["Al", 7.448, 1.238, 0.833], ["Al", 1.493, 1.24, 0.834], ["Al", 4.471, 1.238, 0.834], ["Rh", 0.001, 9.913, 1.223], ["Rh", 5.955, 9.912, 1.224], ["Rh", 2.978, 9.908, 1.233], ["Al", -1.493, 7.844, 1.649], ["Al", 1.485, 7.845, 1.654], ["Al", 4.468, 7.845, 1.655], ["Rh", -0.001, 5.775, 2.043], ["Rh", 5.953, 5.777, 2.055], ["Rh", 2.979, 5.778, 2.058], ["Al", 1.501, 3.711, 2.497], ["Al", 7.442, 3.708, 2.504], ["Al", 4.473, 3.71, 2.507], ["Rh", 2.988, 1.64, 2.886], ["Rh", 0.005, 1.638, 2.89], ["Rh", 5.964, 1.637, 2.891], ["Al", -1.497, 10.304, 3.292], ["Al", 4.479, 10.311, 3.301], ["Al", 1.486, 10.306, 3.31], ["Rh", -0.012, 8.249, 3.686], ["Rh", 5.956, 8.264, 3.699], ["Rh", 2.977, 8.253, 3.703], ["Al", -1.502, 6.17, 4.103], ["Al", 1.468, 6.179, 4.12], ["Al", 4.477, 6.179, 4.135], ["Rh", 0.01, 4.119, 4.511], ["Rh", 2.991, 4.13, 4.537], ["Rh", 5.959, 4.103, 4.554], ["Al", 1.518, 2.051, 4.952], ["Al", 4.498, 2.067, 4.986], ["Al", 7.454, 2.064, 4.998], ["Rh", -0.031, 10.672, 5.319], ["Rh", 3.003, 10.713, 5.336], ["Rh", -2.969, 10.709, 5.356], ["Al", 1.456, 8.631, 5.823], ["Al", 4.458, 8.663, 5.833], ["Al", -1.509, 8.604, 5.888], ["Rh", 5.935, 6.516, 6.114], ["Rh", -0.04, 6.534, 6.118], ["Rh", 2.949, 6.555, 6.144], ["Al", 7.492, 4.551, 6.705], ["Al", 1.514, 4.521, 6.726], ["Al", 4.466, 4.502, 6.871], ["Rh", 0.079, 2.505, 6.925], ["Rh", 2.996, 2.45, 6.931], ["Rh", 6.033, 2.499, 7.093], ["Al", 4.461, 0.292, 7.221], ["Al", 7.512, 0.321, 7.483], ["Al", 1.416, 0.366, 7.536], ["Rh", 5.943, 9.023, 7.858], ["Rh", -0.063, 9.0, 7.924], ["Rh", 2.916, 9.071, 7.925], ["Al", 4.444, 7.044, 8.024], ["Al", 1.345, 6.942, 8.051], ["Rh", 3.232, 0.822, 9.156], ["Al", 1.675, 2.782, 9.159], ["Al", 5.67, 1.376, 9.27], ["Rh", 8.077, 2.063, 9.298], ["Rh", 4.22, 3.497, 9.406], ["Rh", 0.257, 4.919, 9.452], ["Al", 6.66, 4.126, 9.478], ["Al", -1.246, 7.075, 9.635], ["Al", 2.792, 5.505, 9.882], ["Rh", 5.272, 6.207, 10.069], ["Al", 3.735, 8.329, 10.301], ["Rh", 1.24, 7.635, 10.311], ["Al", -0.331, 9.637, 10.539], ["Rh", 6.193, 8.926, 10.602], ["Rh", 2.211, 10.294, 10.863], ["Al", 7.693, 0.223, 10.879], ["Rh", 1.179, 1.01, 11.137], ["Al", 3.713, 1.722, 11.314], ["Al", -0.251, 3.103, 11.446], ["Rh", 6.195, 2.362, 11.462], ["Rh", 2.21, 3.753, 11.611], ["Al", 4.72, 4.422, 11.727], ["Rh", 7.224, 5.125, 11.877], ["Al", 0.706, 5.817, 11.92], ["Rh", 3.211, 6.511, 12.201], ["Al", 5.718, 7.199, 12.303], ["Rh", -0.744, 7.876, 12.472], ["Al", 1.717, 8.558, 12.618], ["Rh", 4.193, 9.245, 12.764], ["Al", -2.254, 9.937, 12.837], ["Rh", 0.215, 10.63, 13.029], ["Al", 5.685, 0.55, 13.136], ["Rh", 8.158, 1.266, 13.315], ["Al", 1.7, 1.945, 13.394], ["Rh", 4.2, 2.656, 13.593], ["Al", 6.705, 3.361, 13.69], ["Rh", 0.249, 4.026, 13.815], ["Al", 2.713, 4.716, 13.936], ["Rh", 5.199, 5.4, 14.096], ["Al", -1.25, 6.085, 14.2], ["Rh", 1.227, 6.763, 14.386], ["Al", 3.705, 7.465, 14.517], ["Rh", 6.182, 8.146, 14.666], ["Al", -0.275, 8.83, 14.774], ["Rh", 2.204, 9.527, 14.955], ["Al", 4.691, 10.216, 15.061], ["Rh", 1.212, 0.156, 15.213], ["Al", 3.693, 0.848, 15.339], ["Rh", 6.177, 1.544, 15.493], ["Al", -0.269, 2.23, 15.606], ["Rh", 2.215, 2.918, 15.75], ["Al", 4.7, 3.614, 15.901], ["Rh", 7.185, 4.298, 16.021], ["Al", 0.727, 4.978, 16.152], ["Rh", 3.211, 5.673, 16.298], ["Al", 5.689, 6.359, 16.435], ["Rh", -0.767, 7.044, 16.568], ["Al", 1.714, 7.736, 16.715]], "upper_crystal": {"fills_the_heights_above_A": 16.784, "vectors_A": [[-8.9356, 0.0, 0.0], [2.9785, -10.7393, 0.0], [-3.9714, 1.3768, 0.2754]], "atoms_A": [["Rh", 4.197, 8.424, 16.853], ["Al", 1.714, 7.736, 16.715]]}}, "run_times": ["r²SCAN relaxation of the bulk, in our DFT code (2 atoms): 7 s on 16 vCPUs (AMD EPYC).", "search for the boundary's low forms, on the learned potentials NEP89, PET-MAD-XS and PET-MAD, 5 runs: 5,455 to 5,480 s each on 32 vCPUs (AMD EPYC).", "anneals by molecular dynamics, and relaxations with a learned potential, and not DFT, 3 runs (226 to 236 atoms): 701 to 755 s each on one shared H100.", "r²SCAN relaxation of a form of the boundary, in our DFT code, 15 runs (220 to 240 atoms): 12 to 22 s each on one H100.", "r²SCAN single points of the grains' perfect crystals, in our DFT code, 2 runs (2 atoms): 7 to 14 s each on one H100.", "r²SCAN single point of the bicrystal, in our DFT code, 2 runs (226 to 236 atoms): 79 s each on one H100.", "PBEsol relaxation of the bulk, in our DFT code (2 atoms): 8 s on one H200.", "PBEsol single point of the bicrystal, in our DFT code (236 atoms): 59 s on one H100.", "PBEsol single points of the grains' perfect crystals, in our DFT code (2 atoms): 20 s on one H100.", "RPBE relaxation of the bulk, in our DFT code (2 atoms): 7 s on one H200.", "RPBE single point of the bicrystal, in our DFT code (236 atoms): 61 s on one H100.", "RPBE single points of the grains' perfect crystals, in our DFT code (2 atoms): 23 s on one H100.", "r²SCAN transmission in our DFT code, 2 runs (332 to 337 atoms): 180 to 207 s each on one H100.", "PBEsol transmission in our DFT code (337 atoms): 149 s on one H100.", "LAK transmission in our DFT code (337 atoms): 233 s on one H100."]}